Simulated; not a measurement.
{"formula": "(H3O)Fe(AsF6)2F", "space_group": "Pnma", "property": "magnetic ground state among collinear orders", "method": {"name": "r²SCAN+U+rVV10 (U = 2.5 eV on Fe)", "program": "dft", "known_error": "On oxides and halides with a U in our tests, it told rightly whether a magnet has a net moment or is an antiferromagnet in 158 of 184, missed measured ordered moments by 0.3 μB on average, and gave an order to 10 of 11 that really have none. Its competing phases and elements may have used any of our builds. Put on one zero, their energies agreed within 0.13 meV per atom in nine of ten, but about one magnetic run in fifty ended in another state."}, "notes": ["The moments are spins alone, and a site's is that within a sphere whose radius is about 0.4 of its atom's shortest bond.", "In our tests on five chlorides and bromides, the gap in r²SCAN with a U was up to 1.5 eV too narrow. We have tested no fluoride, whose gap may be several eV too narrow."], "caution": "Some of these results are doubtful; see the notes after them.", "values": {"magnetic_order": "antiferromagnetic", "kind_of_order_is_decided_in_this_method": true, "net_moment_μB_per_formula_unit": 0.0, "site_moments_μB": {"Fe": [3.36, -3.36]}, "list_of_orders": [{"order": "spins opposed in all of the Fe–Fe pairs at 3.59 Å and half at 8.01 Å", "energy_meV_per_magnetic_atom": -19.7}, {"order": "the ground state's order (spins opposed in all of the Fe–Fe pairs at 3.59 Å and none at 8.01 Å)", "energy_meV_per_magnetic_atom": -19.7}, {"order": "spins opposed in all of the Fe–Fe pairs at 3.59 Å and all at 8.01 Å", "energy_meV_per_magnetic_atom": -19.7}, {"order": "spins opposed in half of the Fe–Fe pairs at 3.59 Å and none at 8.01 Å", "energy_meV_per_magnetic_atom": -9.9}, {"order": "parallel spins", "energy_meV_per_magnetic_atom": 0}]}, "structure": {"cell": {"a": 12.222, "b": 7.168, "c": 10.373}, "sites": [["Fe", "4a", 0, 0, 0], ["H", "4c", 0.1661, 0.25, 0.4354], ["H", "8d", 0.1529, 0.1353, 0.5738], ["As", "4c", 0.3462, 0.25, 0.2514], ["As", "4c", 0.4038, 0.25, 0.7833], ["O", "4c", 0.1771, 0.25, 0.5301], ["F", "4c", 0.0447, 0.25, 0.7374], ["F", "4c", 0.0542, 0.25, 0.0125], ["F", "4c", 0.2065, 0.25, 0.2856], ["F", "4c", 0.2642, 0.25, 0.7929], ["F", "4c", 0.4835, 0.25, 0.2223], ["F", "8d", 0.1047, 0.5794, 0.1589], ["F", "8d", 0.0846, 0.5759, 0.3969], ["F", "8d", 0.137, 0.5791, 0.8725], ["F", "8d", 0.1759, 0.578, 0.6376]], "relaxed_in": "r²SCAN+U+rVV10 (U = 2.5 eV on Fe)", "starting_structure": "a calculated one from the Materials Project"}, "ground_state": {"method": "r²SCAN+U+rVV10", "program": "dft", "energy_above_hull_meV_per_atom": 28}, "notes_on_the_results": {"notes": ["By their coarse meshes of k-points, the list's energies can be several meV off.", "The crystal's relaxation moved far from the starting structure.", "Spins are opposed in all of the Fe–Fe pairs at 3.58 Å. The spins form alternating (010) layers, 3.6 Å apart.", "This is the lowest state found from 16 collinear starts. The list's distances and energies, per Fe, are from rougher runs with fewer k-points, on the structure relaxed from parallel spins. With the two compared states relaxed and with the full k-points, this state lies 20 meV per Fe below parallel spins. The list leaves out further states, from −9.9 up.", "The electrons with a U may settle in several states, and this is the lowest that a search found in this cell."]}}